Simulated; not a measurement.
{"formula": "LaScZn17", "space_group": "R3m", "property": "Bader charges", "method": {"name": "r²SCAN, with Bader's analysis of the density", "program": "our DFT code", "known_error": "In our tests on over 100 crystals, our DFT code's and VASP's mean charges of an element differed by 0.01 e in the median, and by about 0.3 e at most, in perchlorates, where our DFT code's match a calculation with all the electrons."}, "notes": ["Sites are numbered by element in the order of the structure's list, and are given only where an element's atoms differ by 0.05 e or more.", "A Bader charge is not an oxidation state: in a salt it's usually smaller, and in an alloy it also counts how the atoms share the space.", "Our own script averages the atoms' charges, and gives any maximum of the density on a bond between two like atoms of a non-metal or metalloid to those atoms.", "Electrons between the atoms, as in an electride, count as an atom's unless the density has a maximum there."], "structure": {"cell": {"a": 8.886, "c": 13.003}, "sites": [["La", "3a", 0, 0, 0.0008], ["Sc", "3a", 0, 0, 0.3314], ["Zn", "3a", 0, 0, 0.5601], ["Zn", "3a", 0, 0, 0.7587], ["Zn", "9b", 0.1666, 0.8334, 0.15], ["Zn", "9b", 0.1688, 0.8312, 0.4985], ["Zn", "9b", 0.1742, 0.8258, 0.8448], ["Zn", "18c", 0.0405, 0.3696, 0.3307]], "relaxed_in": "r²SCAN", "starting_structure": "a calculated one from the Alexandria database"}, "values": {"mean_charges_e": {"La": 1.36, "Sc": 1.53, "Zn": -0.17}, "charges_of_unlike_sites_e": {"Zn1": -0.15, "Zn2": -0.09, "Zn3": -0.19, "Zn4": -0.13, "Zn5": -0.21, "Zn6": -0.17}, "mean_basin_volumes_Å3": {"La": 21.6, "Sc": 13.3, "Zn": 15.4}}, "ground_state": {"method": "r²SCAN", "program": "our DFT code", "energy_above_hull_meV_per_atom": 20, "magnetic_order": "none"}, "run_times": {"this_property": ["Our DFT code, r²SCAN single point with Bader charges (19 atoms, 400 k-points): 39 s on 16 vCPUs (AMD EPYC)."]}}